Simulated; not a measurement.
{"formula": "Ru5Pt", "space_group": "P-62m", "property": "surface energy and work function", "of": {"face": "(1 0 -1 1)", "termination": "half a plane of Ru, with Ru at 0.49 Å, Ru at 1.01 Å and Pt at 1.48 Å beneath it as cut"}, "method": {"name": "r²SCAN on a slab", "program": "dft", "known_error": "In our r²SCAN tests, work functions were 0.2 eV too low on average and up to 0.7 (37 faces of 16 crystals), and five elements' mean surface energies within 21% of measurement; compounds' are untested."}, "notes": ["The surface stress is rough: in our test on one face of a metal, it went from 0.8 to 1.9 N/m with the mesh and the thickness.", "The cut leaves half of one plane on each side, and a face that ends in a whole plane can have very different values.", "The cut breaks 43.0 Ru–Ru (2.65 to 2.77 Å) and 17.9 Ru–Pt (2.68 to 2.72 Å) bonds per nm², for the two new faces together.", "The slab is bare and stoichiometric. A learned potential (PET-OMat) chose its cut and starting positions, from which r²SCAN relaxed it. A reconstruction may have been missed, and no other thickness was tried.", "The values leave out spin–orbit coupling."], "values": {"surface_energy_J_per_m2": 3.23, "work_function_eV": 4.46, "tensile_surface_stress_averaged_over_directions_N_per_m": 3.5, "outer_atoms_move_out_from_slab_middle_A": {"Ru": -0.19}}, "structure": {"cell": {"a": 4.705, "c": 4.307}, "sites": [["Ru", "2c", "1/3", "2/3", 0], ["Ru", "3g", 0.3401, 0, 0.5], ["Pt", "1a", 0, 0, 0]], "relaxed_in": "r²SCAN", "starting_structure": "a calculated one from the Alexandria database", "slab": {"atoms": 60, "thickness_A": 14.8, "surface_cell": {"a": 4.71, "b": 11.86, "gamma": 90.0}}}, "ground_state": {"method": "r²SCAN", "program": "dft", "energy_above_hull_meV_per_atom": 19, "magnetic_order": "none"}, "notes_on_the_results": {"notes": ["Another cut of this face gives 3.24 J/m², as the mean of its two sides.", "Another cut of this face gives 3.23 J/m², as the mean of its two sides."]}, "run_times": {"this_property": ["The learned potential PET-OMat, first guess at the structure, which DFT may not use (6 atoms): 9 s on 4 vCPUs (AMD EPYC).", "The learned potential PET-OMat, screening and relaxations of candidate slabs, 3 runs (at most 112 atoms): from 32 s (1 face) to 1.9 min (13 faces) on 16 vCPUs, summing to 3.0 min.", "r²SCAN relaxation in a fixed cell, 6 runs (cell with vacuum): from 19 s (24 atoms, 64 k-points, 4 steps) to 5.2 min (60 atoms, 32 k-points, 5 steps) on 16 vCPUs, summing to 10 min.", "r²SCAN single point, 8 runs: from 13 s (24 atoms, 144 k-points, cell with vacuum) to 83 s (60 atoms, 60 k-points, cell with vacuum) on 16 vCPUs, summing to 7.7 min.", "r²SCAN single point, 3 runs (6 atoms): from 40 s (2,304 k-points) to 4.3 min (2,376 k-points) on 4 vCPUs (Intel Xeon), summing to 7.5 min.", "Together these used 6.1 vCPU-hours.", "These runs were for 6 cuts of its faces together."]}}